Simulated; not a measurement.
{"formula": "Mo2C", "space_group": "P-31m", "property": "vacancy", "of": {"defect": "C vacancy", "site": ["C", "2d", "1/3", "2/3", 0.5], "charge": 0}, "method": {"name": "r²SCAN supercell, relaxed in a fixed cell", "program": "dft", "known_error": "In 25 pure metals the vacancy's energy was 0.3 eV from the measured one on average and up to 1.1 eV off; no alloy or metallic compound was checked, and of magnetic compounds only two oxides, whose O vacancies were 0.3 and 0.9 eV too high."}, "notes": ["It is in a supercell of 72 atoms that repeats every 9.5 Å.", "In the compound the chemical potential of C is at most its element's, and wherever it is lower, the vacancy costs less by as much.", "An element's sites are numbered in the order in which the structure lists them."], "structure": {"cell": {"a": 5.214, "c": 4.756}, "sites": [["Mo", "6k", 0.3333, 0, 0.2485], ["C", "1a", 0, 0, 0], ["C", "2d", "1/3", "2/3", 0.5]], "relaxed_in": "r²SCAN", "starting_structure": "a calculated one from the Open Quantum Materials Database"}, "values": {"formation_energy_with_its_atom_put_in_its_element_eV": 0.59, "the_same_with_no_atom_moved_eV": 0.87, "element_as": "graphite (space group P6_3/mmc)", "change_of_net_moment_muB": 0.0}, "ground_state": {"method": "r²SCAN", "program": "dft", "energy_above_hull_meV_per_atom": 19, "magnetic_order": "none"}, "notes_on_the_results": {"notes": ["Of the sites that DFT relaxed, the cheapest is C2.", "Relaxing moves the nearest atoms: 6 Mo by 0.08 Å inwards on average.", "A learned potential (PET-OMat) gave DFT its first guesses, and found no other low minimum by pushing the atoms around this vacancy. Also relaxed: C1, 0.23 eV higher (its largest move is Mo's 0.06 Å). That comparison is only on the relaxation's coarser k-points.", "The remaining notes are on the crystal's structure and ground state.", "The crystal lies 19 meV per atom above another structure of this formula, one from the Materials Project in space group Pbcn."]}, "run_times": {"this_property": ["The learned potential PET-OMat, relaxations of a supercell with a vacancy (71 atoms, 2 defect positions): 95 s on 16 vCPUs (AMD EPYC).", "r²SCAN relaxation in a fixed cell, 3 runs (3×3×3 k-mesh): from 33 s to 55 s (both of those: 71 atoms, 5 steps) on 16 vCPUs (AMD EPYC), summing to 2.2 min.", "r²SCAN single point, 7 runs (71 atoms): from 20 s (3×3×3 k-mesh) to 3.1 min (192 k-points) on 16 vCPUs (AMD EPYC), summing to 8.3 min.", "r²SCAN single point (9 atoms, 1,536 k-points): 3 s on one H100 GPU.", "r²SCAN single point (9 atoms, 6×6×6 k-mesh): 7 s on 4 vCPUs (Intel Xeon Platinum 8488C).", "Together these used 3.2 vCPU-hours and 3 s of an H100.", "Its runs, timed or not, include those on the perfect crystal, but not any shared ones behind its element's energy."]}}